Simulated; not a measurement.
{"formula": "Li2O", "space_group": "Pnma", "property": "point defect", "of": {"defect": "interstitial H"}, "method": {"name": "HSE06 supercell at one k-point, with the atoms held where r²SCAN left them after a search in PBEsol, and corrected for its size", "program": "VASP 6.6.1, with our DFT code for the band gap and the permittivities, and pydefect 0.10.1 for the correction", "known_error": "Hydrogen's levels were 0.09 eV from measured ones on average in eight semiconductors, though in wide gaps it came out deep where a shallow state is also seen."}, "notes": ["Charges from +1 to −1 were calculated, in a supercell of 96 atoms whose images lie 9.9 Å apart. There, at one mean-value k-point, away from Γ, VASP relaxed eleven defect structures with PBEsol, and then, with r²SCAN, the best at each charge that the defect held. A relaxation stops, often at its first step in the second functional, once it is predicted to gain under 4 meV more in the first or 8 meV in the second, and that gain is counted. One that runs out of steps may have up to 50 meV left. The size correction (after Kumagai and Oba) uses a static permittivity of 11.6 to 14.8 by axis.", "Only its likeliest places were calculated, so a lower one may have been missed. Only the nearest neighbours are listed, so longer bonds may be left out.", "The remaining notes are on the crystal's structure and ground state.", "The gap in r²SCAN is typically 20 to 30% too narrow, by our tests."], "caution": "Some of these results are doubtful; see the notes after them.", "values": {"host_band_gap_eV": 7.49, "stable_charges": [1, -1], "transition_levels": [{"charges": "+1/-1", "above_valence_band_eV": 4.1, "below_conduction_band_eV": 3.39}]}, "structure": {"cell": {"a": 5.054, "b": 3.089, "c": 5.813}, "sites": [["Li", "4c", 0.011, 0.25, 0.159], ["Li", "4c", 0.141, 0.25, 0.5799], ["O", "4c", 0.2541, 0.25, 0.9005]], "relaxed_in": "r²SCAN", "starting_structure": "a calculated one from the Materials Cloud three-dimensional crystals database, as copied in the data set Massive Atomic Diversity"}, "ground_state": {"method": "r²SCAN", "program": "our DFT code", "energy_above_hull_meV_per_atom": 89, "magnetic_order": "none"}, "notes_on_the_results": {"notes": ["VASP then ran HSE06 on three of the defect's structures and on the perfect cell, with the atoms held. Those are the states that were stable in r²SCAN or might become so, and the hybrid hasn't tested any other charge. The valence-band top is the perfect cell's highest level, moved by r²SCAN's step from its k-point to the true top, and the gap of 7.5 eV is HSE06's by our DFT code.", "As the Fermi level rises through the gap, the defect's charge goes from +1 to −1. (+1/−1) lies 4.10 eV above the valence-band top and 3.39 eV below the conduction-band bottom. It takes more than one electron at once (negative U), and there the charge 0 lies 1.14 eV higher.", "Counting from the valence-band top, the study from r²SCAN's energies, in the same gap, has (+1/−1) at 4.11 eV.", "At a charge of +1, it has 1 O at 1.00 Å. At a charge of −1, it has 5 Li at 1.60 to 1.78 Å.", "HSE06 often makes so wide a gap too narrow, by a few tenths of an eV or, in the widest, by over 2 eV, so levels may lie further from one edge or both than is given, and one just inside the true gap may be missed.", "The remaining notes are on the crystal's structure and ground state.", "The crystal lies 89 meV per atom above another structure of this formula, a measured one (COD 4121514) in space group Fm-3m."]}, "run_times": {"this_property": ["Our DFT code, r²SCAN single point (12 atoms, 108 k-points): 5 s on 4 vCPUs (AMD EPYC).", "Our DFT code, HSE06 single point (12 atoms, 72 k-points): 8 s on 16 vCPUs (AMD EPYC).", "Our DFT code, r²SCAN single point with band energies (12 atoms, 250 k-points, bands at 4 k-points): 6 s on 4 vCPUs (AMD EPYC).", "Our DFT code, r²SCAN DFPT Γ-point phonons, permittivity and Born charges with their ground state (12 atoms, 108 k-points, further k-points of its own for the field's response): 8 s on 16 vCPUs (AMD EPYC).", "pydefect, finite-size charge corrections, 13 runs: 2 to 3 s each on 4 vCPUs, summing to 34 s.", "Its runs, timed or not, include those on the perfect crystal, and the semilocal search for the defect's structures."]}}